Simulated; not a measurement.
{"formula": "CaAg2IrF8", "space_group": "P2/m", "property": "surface energy and work function", "of": {"face": "(0 1 0)", "termination": "half a plane of CaF2, with Ag at 1.80 Å beneath it as cut"}, "method": {"name": "r²SCAN on a slab", "program": "dft", "known_error": "In our r²SCAN tests on four faces of Fe and Ni, work functions were 0.25 to 1.0 eV too low, and Fe's mean surface energy matched measurement; other magnets' are untested."}, "notes": ["The slab was started in the crystal's magnetic order, and no other was tried at the face.", "The surface stress is rough: in our test on one face of a metal, it went from 0.8 to 1.9 N/m with the mesh and the thickness.", "The moments are sizes, for each element's outermost atoms, however deep those lie. Each is within a sphere whose radius is about 0.4 of its atom's shortest bond, so a change in that bond at the face changes the value by that alone.", "The cut leaves half of one plane on each side, and a face that ends in a whole plane can have very different values.", "The cut breaks 8.6 Ag–F (2.33 Å) and 8.6 Ca–F (2.40 Å) bonds per nm², for the two new faces together.", "The slab is bare and stoichiometric. A learned potential (PET-OMat) chose its cut and starting positions, from which r²SCAN relaxed it. A reconstruction may have been missed, and no other thickness was tried.", "The values leave out spin–orbit coupling.", "The remaining notes are on the crystal's structure and ground state.", "Without a U, r²SCAN can turn an insulating oxide or halide with moments into a metal.", "The magnetic orders were compared without spin–orbit coupling, which is strong on Ir, and can change which is lowest.", "r²SCAN can give a metal moments that are too large, or that the real one lacks, and can choose the wrong order."], "caution": "The crystal's structure or ground state is in some doubt; see the notes after the results.", "values": {"surface_energy_J_per_m2": 0.47, "work_function_eV": 5.31, "tensile_surface_stress_averaged_over_directions_N_per_m": 0.8, "outer_atoms_move_out_from_slab_middle_A": {"Ca": -0.3, "F": -0.07}, "moment_within_spheres_of_topmost_atoms_μB": {"Ir": 0.42}, "their_moment_within_spheres_in_the_crystal_μB": {"Ir": 0.37}}, "structure": {"cell": {"a": 4.174, "b": 7.189, "c": 5.612, "beta": 96.53}, "sites": [["Ag", "2i", 0, 0.2502, 0], ["Ca", "1g", 0.5, 0, 0.5], ["Ir", "1h", 0.5, 0.5, 0.5], ["F", "2m", 0.0252, 0, 0.2651], ["F", "2n", 0.1004, 0.5, 0.2867], ["F", "4o", 0.4205, 0.2855, 0.7083]], "relaxed_in": "r²SCAN", "starting_structure": "a calculated one from the Alexandria database", "slab": {"atoms": 48, "thickness_A": 14.4, "surface_cell": {"a": 4.17, "b": 11.22, "gamma": 96.5}}}, "ground_state": {"method": "r²SCAN", "program": "dft", "energy_above_hull_meV_per_atom": 54, "magnetic_order": "ferromagnetic", "kind_of_order_is_decided_in_this_method": false}, "notes_on_the_results": {"notes": ["The remaining notes are on the crystal's structure and ground state.", "The magnetic order is undecided, since the lowest states are too close to rank with confidence.", "The ground state's Fermi level lies about 0.4 eV below a gap of about 2.1 eV, with 1 hole between them for every 12 atoms."]}, "run_times": {"this_property": ["The learned potential PET-OMat, first guess at the structure, which DFT may not use (12 atoms): 10 s on 4 vCPUs (AMD EPYC).", "The learned potential PET-OMat, screening and relaxations of candidate slabs, 3 runs (at most 96 atoms): from 3.5 min (1 face) to 14 min (14 faces) on 16 vCPUs, summing to 22 min.", "r²SCAN relaxation in a fixed cell, 4 runs (spin-polarised, cell with vacuum): from 3.3 min (48 atoms, 36 k-points, 6 steps) to 6.8 min (36 atoms, 54 k-points, 8 steps) on 16 vCPUs (Intel Xeon), summing to 19 min.", "r²SCAN single point, 7 runs (spin-polarised): from 85 s (24 atoms, 650 k-points) to 5.5 min (36 atoms, 104 k-points, cell with vacuum) on 16 vCPUs (Intel Xeon), summing to 24 min.", "Together these used 17 vCPU-hours.", "These runs were for 4 cuts of its faces together."]}}